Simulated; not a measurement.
{"formula": "MnNi12Ge3", "space_group": "P4/mmm", "property": "orbital make-up of the electronic states", "method": {"name": "r²SCAN, with Löwdin's projections of the states", "program": "our DFT code", "known_error": "In our tests on 61 crystals, our DFT code and VASP agreed within 0.05 eV on a centre and 1 point on a share nine times in ten, but another choice of orbitals often changes a share by 10 to 60% of itself, and typically moves a centre by 0.1 eV, or by 0.3 for an early metal's d and 0.7 for a metal's p."}, "notes": ["Our DFT code projects the states on free atoms' orbitals, made orthogonal by Löwdin's method, and our own script averages over energy, so counts and shares are approximate.", "A shell's centre is the mean energy of the middle 80% of its filled states, over all its element's atoms, and its marks are the means around their 10% and 90% points. Its count includes its share of the bonds, so a formally empty shell has one too.", "Energies are from the Fermi level, and states are counted down to −12 eV, or −17 for Ge 4s and Ge 4p. A shell may have gaps between its marks, so its centre is a mean and needn't be a level. Weight in a distant band can pull a mark far out, and the centre too.", "Densities of states are of both spins, and are converged to about 5%, except beside narrow peaks and in dips. Those at the Fermi level are averaged over about 0.1 eV, so beside a steep edge they take in its tail.", "The rest of the states lies in shells that aren't named, such as most elements' outer s, or in no orbital, as between the atoms. Most metals' empty p shells aren't projected on, so their neighbours' counts and shares take in part of that weight.", "The remaining notes are on the crystal's structure and ground state.", "r²SCAN can give a metal moments that are too large, or that the real one lacks, and can choose the wrong order."], "caution": "The crystal's structure or ground state is in some doubt; see the notes after the results.", "structure": {"cell": {"a": 3.541, "c": 14.15}, "sites": [["Mn", "1a", 0, 0, 0], ["Ni", "1c", 0.5, 0.5, 0], ["Ni", "1d", 0.5, 0.5, 0.5], ["Ni", "2h", 0.5, 0.5, 0.252], ["Ni", "4i", 0, 0.5, 0.1259], ["Ni", "4i", 0, 0.5, 0.3751], ["Ge", "1b", 0, 0, 0.5], ["Ge", "2g", 0, 0, 0.249]], "relaxed_in": "r²SCAN", "starting_structure": "a calculated one from the Alexandria database"}, "values": {"filled_shells": {"Mn 3d": {"electrons_per_atom": 5.7, "centre_eV": -2.64, "lower_mark_eV": -4.6, "upper_mark_eV": -0.8}, "Ni 3d": {"electrons_per_atom": 8.9, "centre_eV": -2.11, "lower_mark_eV": -4.1, "upper_mark_eV": -0.8}, "Ge 4s": {"electrons_per_atom": 1.5, "centre_eV": -9.83, "lower_mark_eV": -11.8, "upper_mark_eV": -3.3}, "Ge 4p": {"electrons_per_atom": 3.1, "centre_eV": -4.97, "lower_mark_eV": -7.3, "upper_mark_eV": -2.1}}, "states_at_the_fermi_level_per_eV_per_atom": 0.61, "mean_states_per_eV_per_atom_in_ranges_from_the_fermi_level": {"−1.5 to 0 eV": 1.84, "−0.3 to 0 eV": 0.63, "0 to 0.3 eV": 0.51, "0 to 1.5 eV": 0.47}, "shares_at_the_fermi_level_percent": {"Ni 3d": 87, "Ge 4p": 5, "Mn 3d": 2, "Ge 4s": 1, "the rest": 6}, "states_at_the_fermi_level_per_eV_per_atom_of_its_element": {"Mn 3d": 0.19, "Ni 3d": 0.71, "Ge 4s": 0.032, "Ge 4p": 0.15}}, "ground_state": {"method": "r²SCAN", "program": "our DFT code", "energy_above_hull_meV_per_atom": 12, "magnetic_order": "ferromagnetic", "kind_of_order_is_decided_in_this_method": false}, "notes_on_the_results": {"notes": ["Within 1.5 eV of the Fermi level the density of states, per eV and atom and averaged over about 0.1 eV, is highest (3.01) at −1.40 eV. It stays above half of that from −1.98 to −0.68 eV, which reaches beyond those 1.5 eV. Within 1.5 eV of the Fermi level it is lowest (0.39) at +1.10 eV.", "The remaining notes are on the crystal's structure and ground state.", "The magnetic order is undecided, since the lowest states are too close to rank with confidence."]}, "run_times": {"this_property": ["Our DFT code, r²SCAN single point with density of states (16 atoms, 300 k-points, 1,805-point k-mesh for the density of states, spin-polarised): 2.0 min on 16 vCPUs (Intel Xeon)."]}}